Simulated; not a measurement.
{"formula": "CaZrSi2O7", "space_group": "C2", "property": "band gap under pressure", "method": {"name": "r²SCAN, from cells of slightly less and more volume with the shape and atoms relaxed, at 0 K", "program": "dft", "known_error": "In our tests of r²SCAN on nine mostly stiff crystals without moments, the gap's dE/d ln V was on average 1.0 eV from the measured one and its dE/dP 7 meV per GPa, though a soft crystal's error per GPa can be many times that."}, "notes": ["The remaining notes are on the crystal's structure and ground state.", "The gap in r²SCAN is typically 20 to 30% too narrow, by our tests."], "values": {"gap_slope_with_pressure_meV_per_GPa": 35.3, "gap_slope_with_log_volume_eV": -5.1, "least_direct_gap_slope_with_log_volume_eV": -4.65, "hydrostatic_bulk_modulus_GPa": 145}, "structure": {"cell": {"a": 6.855, "b": 8.675, "c": 4.69, "beta": 101.52}, "sites": [["Ca", "2a", 0, 0, 0], ["Zr", "2a", 0, 0.6084, 0], ["Si", "4c", 0.2132, 0.2858, 0.4186], ["O", "2b", 0, 0.2338, 0.5], ["O", "4c", 0.1247, 0.7929, 0.2802], ["O", "4c", 0.1909, 0.4469, 0.2366], ["O", "4c", 0.235, 0.6464, 0.7872]], "relaxed_in": "r²SCAN", "starting_structure": "a measured one from the Crystallography Open Database"}, "ground_state": {"method": "r²SCAN", "program": "dft", "energy_above_hull_meV_per_atom": 9, "band_gap_eV": 5.37, "magnetic_order": "none"}, "notes_on_the_results": {"notes": ["With 2% less and more volume (steps of 0.02 in ln V), and the shape and atoms relaxed, the pressure changes by +2.95 and −2.83 GPa, which is a bulk modulus of 145 GPa. Each 1% of volume changes a by 0.26%, b by 0.45% and c by 0.33%, and the angles too.", "The r²SCAN gap changes by +101 meV when squeezed and by −102 meV when stretched, so dE/d ln V is −5.10 eV and dE/dP is 35.3 meV per GPa.", "The least direct gap changes by +92 meV when squeezed and by −94 meV when stretched, so its dE/d ln V is −4.65 eV and its dE/dP is 32.2 meV per GPa."]}, "run_times": {"this_property": ["r²SCAN relaxation in a fixed cell, 7 runs (11 atoms, 288 k-points): from 11 s (3 steps) to 17 s (5 steps) on 16 vCPUs (AMD EPYC), summing to 1.8 min.", "r²SCAN single point with band energies, 3 runs (11 atoms, 75 k-points): from 15 s (bands at 72 k-points) to 16 s (bands at 74 k-points) on 4 vCPUs (Intel Xeon), summing to 47 s.", "Together these used 31 vCPU-minutes."]}}